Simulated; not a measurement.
{"formula": "Ca3Al2P4", "space_group": "Pnnm", "property": "band gap", "method": {"name": "HSE06, without phonons or spin–orbit coupling, but for the values that name the coupling", "program": "dft", "known_error": "In our tests on 150 semiconductors to which it gave 1 to 4 eV, HSE06 missed the measured gap by 0.3 eV on average, and was up to about 1 eV too narrow in ionic ones."}, "values": {"band_gap_eV": 1.65, "gap_type": "direct", "valence_top_at": "Γ", "conduction_bottom_at": "Γ", "least_direct_gap_eV": 1.65, "band_gap_with_spin_orbit_eV": 1.65}, "structure": {"cell": {"a": 6.6, "b": 15.237, "c": 3.987}, "sites": [["Ca", "2a", 0, 0, 0], ["Ca", "4g", 0.2902, 0.2002, 0], ["Al", "4g", 0.1226, 0.4182, 0], ["P", "4g", 0.234, 0.5667, 0], ["P", "4g", 0.2621, 0.8392, 0]], "relaxed_in": "r²SCAN", "starting_structure": "a calculated one from the Open Quantum Materials Database"}, "ground_state": {"method": "r²SCAN", "program": "dft", "energy_above_hull_meV_per_atom": 0, "band_gap_eV": 1.27, "magnetic_order": "none"}, "notes_on_the_results": {"notes": ["Spin–orbit coupling doesn't change the gap in r²SCAN on this structure, and so is taken not to change HSE06's."]}, "run_times": {"this_property": ["HSE06 single point with band energies (18 atoms, 40 k-points, bands at 3 k-points): 24 s on 32 vCPUs (AMD EPYC).", "r²SCAN+SOC single point with band energies (18 atoms, 24 k-points, with a search for the band edges over many further k-points): 27 s on 16 vCPUs (AMD EPYC).", "Together these used 20 vCPU-minutes.", "Of these, the runs added for a study of the band edges with spin–orbit coupling (methods run: r²SCAN+SOC) used 7.2 vCPU-minutes.", "A calculation may also rest on runs that weren't added for it."]}}